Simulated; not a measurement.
{"formula": "Ba2CoGe2O7", "space_group": "P-42_1m", "property": "Bader charges", "method": {"name": "r²SCAN+U (U = 2.3 eV on Co), with Bader's analysis of the density", "program": "our DFT code", "known_error": "In our tests on over 100 crystals, our DFT code's and VASP's mean charges of an element differed by 0.01 e in the median, and by about 0.3 e at most, in perchlorates, where our DFT code's match a calculation with all the electrons."}, "notes": ["A Bader charge is not an oxidation state: in a salt it's usually smaller, and in an alloy it also counts how the atoms share the space.", "Our own script averages the atoms' charges, and gives any maximum of the density on a bond between two like atoms of a non-metal or metalloid to those atoms.", "The remaining notes are on the crystal's structure and ground state.", "In our tests on oxides, the gap in r²SCAN with a U missed measured ones by 0.5 eV on average, and was about as often too wide as too narrow.", "r²SCAN+U can choose the wrong magnetic order, or give one to a crystal that really has none."], "values": {"mean_charges_e": {"Ba": 1.65, "Co": 1.37, "Ge": 2.4, "O": -1.35}, "mean_basin_volumes_Å3": {"Ba": 24.9, "Co": 12.0, "Ge": 8.5, "O": 16.7}}, "structure": {"cell": {"a": 8.398, "c": 5.564}, "sites": [["Ba", "4e", 0.1653, 0.6653, 0.4923], ["Co", "2a", 0, 0, 0], ["Ge", "4e", 0.3592, 0.8592, 0.0397], ["O", "2c", 0, 0.5, 0.8411], ["O", "4e", 0.3616, 0.8616, 0.7297], ["O", "8f", 0.0795, 0.1843, 0.8123]], "relaxed_in": "r²SCAN+U (U = 2.3 eV on Co)", "starting_structure": "a measured one from the Crystallography Open Database"}, "ground_state": {"method": "r²SCAN+U", "program": "our DFT code", "energy_above_hull_meV_per_atom": 0, "magnetic_order": "antiferromagnetic"}, "run_times": {"this_property": ["Our DFT code, r²SCAN+U single point with Bader charges (24 atoms, 175 k-points, spin-polarised): 62 s on 16 vCPUs (AMD EPYC)."]}}